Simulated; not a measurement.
{"formula": "Li2Tl3InBr6", "space_group": "C2/m", "property": "effective masses", "method": {"name": "r²SCAN+rVV10 without spin–orbit coupling or phonons, as the bare bands' conductivity masses, averaged over each edge's carriers at 300 K", "program": "The DFT code and BoltzTraP2 26.3.1", "known_error": "In our tests against HSE06 with spin–orbit coupling, r²SCAN's mean masses were 8% off for the electrons of 12 semiconductors and 13% off for the holes of nine, which were mostly too light."}, "notes": ["A carrier's mass is the harmonic mean over directions.", "The distance to the next band is the least at one k-point, among the states within 0.1 eV of the edge.", "Spin–orbit coupling on its heavy atoms can change the masses markedly.", "Values are capped at 50 mₑ. A heavier mass is only rough, and the interpolation's noise can make it far too light.", "Coordinates of k are in the reciprocal axes of the conventional cell.", "The remaining notes are on the crystal's structure and ground state.", "Without spin–orbit coupling, the gap in r²SCAN+rVV10 of a halide of Tl or Pb is typically about 10% too narrow.", "With spin–orbit coupling a gap in r²SCAN+rVV10 is usually too narrow, so it needn't be nearer the real one than the gap without."], "caution": "Some of these results are doubtful; see the notes after them.", "structure": {"cell": {"a": 19.084, "b": 4.343, "c": 8.912, "beta": 103.54}, "sites": [["Li", "4i", 0.3205, 0, 0.149], ["Tl", "2a", 0, 0, 0], ["Tl", "4i", 0.3436, 0, 0.6699], ["In", "2c", 0, 0, 0.5], ["Br", "4i", 0.1787, 0, 0.619], ["Br", "4i", 0.1794, 0, 0.0649], ["Br", "4i", 0.4627, 0, 0.2336]], "relaxed_in": "r²SCAN+rVV10", "starting_structure": "a calculated one from the Alexandria database"}, "values": {"electron_mass_mₑ": 0.48, "electron_masses_by_direction_mₑ": {"at 6° from c": 0.43, "along b": 0.48, "at 6° from the normal to the bc plane": 0.56}, "electron_density_of_states_mass_mₑ": 0.72, "effective_density_of_conduction_states_at_300_K_per_cm3": 1.5e+19, "conduction_bottom_at": "zone-boundary point k = (0.5, 0.5, 0)", "distance_to_the_next_conduction_band_eV": 0.38, "hole_mass_mₑ": 0.64, "hole_masses_by_direction_mₑ": {"along b": 0.42, "along c": 0.43, "normal to the bc plane": "over 50"}, "hole_density_of_states_mass_mₑ": 1.4, "effective_density_of_valence_states_at_300_K_per_cm3": 4e+19, "valence_top_at": "Γ", "distance_to_the_next_valence_band_eV": 0.84}, "ground_state": {"method": "r²SCAN+rVV10", "program": "dft", "energy_above_hull_meV_per_atom": 61, "magnetic_order": "none"}, "notes_on_the_results": {"notes": ["Holes, whose edge lies at Γ: 0.42 mₑ along b, 0.43 along c and 58 normal to the bc plane, with a harmonic mean of 0.64. Their density-of-states mass, with all bands and valleys, is 1.36 mₑ. At the edge's own wavevector, the next band lies 1.42 eV lower. Among the states within 0.1 eV of the edge, that vertical distance falls to about 0.84 eV.", "With spin–orbit coupling the valence top is at the zone-boundary point k = (1, 0, 0), so the holes' masses may differ from these.", "The remaining notes are on the crystal's structure and ground state.", "The crystal's relaxation moved far from the starting structure."]}, "run_times": {"this_property": ["r²SCAN+rVV10 single point with band energies, 6 runs (12 atoms, 24 k-points): from 9 s (bands at 50 k-points) to 20 s (bands at 320 k-points) on 16 vCPUs (Intel Xeon), summing to 82 s.", "BoltzTraP2, band interpolation and Boltzmann transport (12 atoms, 3 bands, 579 irreducible k-points): 15 s on 4 vCPUs (Intel Xeon).", "Together these used 23 vCPU-minutes."]}}